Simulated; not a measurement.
{"formula": "Hf2Pt3", "space_group": "Cmcm", "property": "optical response and colour of a metal", "method": {"name": "r²SCAN", "program": "dft", "known_error": "In our tests on 21 metals, its reflectance near 633 nm missed the measured one by 4 percentage points in the median, but by 19 to 28 in copper, TiN and AuAl₂, and in an earlier test by 38 in VN."}, "notes": ["The spectrum is that of independent particles, without local fields or spin–orbit coupling. The free electrons' damping isn't calculated, but taken as 0.1 eV. The transitions between bands are smeared by 0.1 eV, and their lifetimes, which would smooth peaks and dips, are left out.", "A reflectance is a flat surface's at normal incidence, and the colour is that of its mirror reflection in daylight. They and ε are means over polarisations. The film is free-standing and has that mean ε, and the sunlight is AM1.5G. The sphere is far smaller than the wavelength, and a value for a range is a mean over photon energy. The dip is the lowest clear local minimum from 390 to 750 nm, and its place is only rough.", "The lowest plasmon is taken as the first energy at which ε₁ rises through zero with an ε₂ under 2, or under 5 if that zero is sharp. The strongest peak of energy loss can lie far higher. Over 8 eV ε₁ often grazes zero, so the plasmon can be many eV wide, and another zero could have counted. Its energy hasn't been tested against measurement."], "values": {"unscreened_plasma_energy_of_free_electrons_eV": 4.29, "least_unscreened_plasma_energy_over_polarisations_eV": 3.93, "polarisation_of_plasmon_and_onset": "along c", "lowest_plasmon_eV": 12.66, "interband_onset_eV": null, "reflectance_percent": {"450 nm": 39, "550 nm": 37, "633 nm": 34, "650 nm": 34}, "permittivity_at_633_nm": {"ε1": 5.6, "ε2": 8.3}, "dip_in_reflectance": {"wavelength_nm": 650, "reflectance_percent": 34}, "interband_ε2": {"0.5 eV": 45, "0.75 eV": 26, "1 eV": 19, "1.25 eV": 20, "1.5 eV": 13, "2 eV": 8.3, "3 eV": 12, "5 eV": 17}, "colour_CIELAB": {"L*": 67, "a*": -3, "b*": -3, "C*": 4}, "sunlight_absorbed_by_an_opaque_piece_percent": 51, "daylight_through_a_10_nm_film_percent": 40, "width_of_hyperbolic_range_eV": 0.0, "absorption_of_a_small_sphere_in_water_um2_per_um3": {"400 to 700 nm": 12, "700 to 1350 nm": 9.0}, "mean_interband_ε2_from_800_to_2500_nm": 22}, "structure": {"cell": {"a": 14.671, "b": 4.915, "c": 4.881}, "sites": [["Hf", "8g", 0.1106, 0.2391, 0.25], ["Pt", "4c", 0, 0.7147, 0.25], ["Pt", "8g", 0.1946, 0.7351, 0.25]], "relaxed_in": "r²SCAN", "starting_structure": "a calculated one from the Open Quantum Materials Database"}, "ground_state": {"method": "r²SCAN", "program": "dft", "energy_above_hull_meV_per_atom": 14, "magnetic_order": "none"}, "notes_on_the_results": {"notes": ["The free electrons' plasma energy is 4.29 eV (3.9 along a, 4.4 along b and 4.5 along c). The plasmon is given for light polarised along c, where the crystal conducts best. That polarisation's ε₁ first rises through zero at 1.77 eV, but with an ε₂ of 10 that is too damped to count as a plasmon. The lowest zero that is sharp, or has little loss, is the plasmon at 12.66 eV.", "Up to 8 eV, the mean ε₂ of the transitions between bands has a local peak of 19 at 4.4 eV. For light polarised along c, the ε₂ of the transitions between bands is already over 1 at 0.3 eV, the lowest energy that is looked at, so no onset is given. A clear window, in which it stays under 1 just above the plasmon, is looked for only where the plasmon lies under 5 eV.", "At 633 nm, depending on the polarisation, it reflects 30% along a, 36% along b and 36% along c, a contrast of 6 points.", "Between 0.5 and 5 eV, a small sphere of it in water absorbs with its most prominent peak at 1.75 eV, where its cross-section for each volume is 14 μm² per μm³ and ε is −0.53 + 10i for the polarisation that absorbs most. By 5 eV that cross-section has risen further, to 31. The sphere's plasmon needs ε₁ near −3.5 and a small ε₂.", "From 4.35 eV to 5.20 eV, ε₁ is negative for one polarisation and positive for another, and that is the widest of several such stretches. But to count as hyperbolic it has to be larger in size than ε₂ in both, and no such range is 0.05 eV wide. Within that stretch it comes nearest at 4.52 eV, where ε is −3.4 + 18i along a, 5.9 + 18i along b and 5.9 + 18i along c."]}, "run_times": {"this_property": ["r²SCAN single point with independent-particle optics (10 atoms, 324 k-points, 211 bands, k·p interpolation between the k-points): 4.6 min on 4 vCPUs (Intel Xeon)."]}}